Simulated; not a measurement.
{"material": "Ga(010) on ThO₂(110) (fluorite structure)", "family": "metal films on oxides and halides", "design": {"metal": "Ga(010)", "substrate": "ThO2(110)"}, "interface": "Ga(010) on ThO₂(110) (fluorite structure)", "metal_structure": "α-gallium", "model": "A clean film on a clean face, at 0 K. It is strained to a common cell with at least six of its atoms to a layer, and never to a smaller one or a multiple of that, even where the two lattices match, so it usually meets the face at many different sites. The work of adhesion is the work to part them, or twice the metal's surface energy if that is less. The contact angle follows from it by the Young–Dupré equation.", "method": "r²SCAN+rVV10 with PAW at 450 eV, in the DFT code. The learned potential PET-MAD searched for the face's reconstruction and the film's placing, and DFT relaxed the lowest that it found, with the ceramic's lower half held and the film's outer layers rigid. There is no dipole correction. Each material's crystal and surface energy, and an insulator's band edges, were calculated once beforehand, and aren't among this design's timed runs.", "check_against_measurements": {"summary": "The work of adhesion was compared with published wetting, mostly read at second hand (Harding 1970, Ogino 1973, Li 1992, Gladkikh 2015, and others). Nearly all is of liquid drops, whose works were divided by 0.78, the median ratio of the liquids' measured tensions to the calculated surface energies. On 46 pairs, changes were 0.73 J/m² off, against 0.84 for predicting none, but changes of substrate alone were no better than predicting none, and Fe, Co and Ni on silica came out about 1 J/m² too low. So the least change is supported only for a change of metal. A single contact angle, fitted to all pairs, does better, at 0.60. Pairs that reacted in the laboratory were left out, though some are allowed here, such as Ti on MgO. The angle was not scored, and the height and the barrier are unchecked. Three pairs that were found later, on Y₂O₃ and BaTiO₃, were missed by 0.4 to 0.6 J/m², and leave those figures nearly as they are. Only 16 of the listed crystals were compared, so the rest are unchecked, as are films of Sb, Bi and compounds.", "properties": {"work of adhesion": {"bar": "missed, with an error in a change of 0.73 J/m² where at most 0.45 was allowed, and 73% of signs right where 80% were needed", "least_change_taken_as_resolved": "0.8 J/m²"}}, "failed": {"a work of adhesion's change between two substrates": "an error in a change of 0.68 J/m², against a bar of 0.45 and 0.60 for predicting no change"}}, "caution": "Some of these results are doubtful; see the notes after them.", "work_of_adhesion_J_per_m2": 1.14, "work_to_part_J_per_m2": 1.14, "work_to_part_before_sides_relax_J_per_m2": 1.72, "work_to_part_by_PET_MAD_J_per_m2": 0.83, "contact_angle_degrees": 98, "metal_surface_energy_J_per_m2": 1.32, "ceramic_surface_energy_mean_of_both_faces_J_per_m2": 1.63, "first_layer_above_highest_ceramic_atom_angstrom": 2.67, "first_layer_to_nearest_ceramic_atom": {"Ga–O": {"least_angstrom": 1.91, "mean_angstrom": 3.37}, "Ga–Th": {"least_angstrom": 3.29, "mean_angstrom": 3.58}}, "area_angstrom2": 110.4, "film_principal_strains": [-0.015, -0.0678], "angle_as_laid_between_film_shortest_in_plane_bond_and_face_shortest_repeat_degrees": 28.6, "k_mesh": [3, 2, 1], "electron_barrier_with_HSE06_edges_eV": 2.77, "ceramic_HSE06_gap_on_its_mesh_eV": 6.26, "barrier_range_over_the_middle_atoms_eV": 0.34, "barrier_definition": "The bulk's HSE06 conduction edge, lined up on the electrostatic potential at the slab's middle atoms, less the slab's r²SCAN+rVV10 Fermi level. The range is the span of those atoms' line-ups. That span is between single sites of a thin, relaxed slab, and isn't the mean's error. In 101 test designs the innermost atoms alone moved the mean by at most about 0.25 eV.", "bulk_HSE06_and_r2SCAN_edges_seconds_on_16_CPUs": 8, "structure_relaxed_by_PET_MAD": {"cell_angstrom": [[-7.901, 5.587, 0.0], [-3.951, -11.174, 0.0], [0.0, 0.0, 31.235]], "elements": ["O", "O", "O", "O", "O", "Th", "Th", "Th", "Th", "Th", "O", "O", "O", "O", "O", "O", "O", "O", "O", "O", "Th", "Th", "Th", "Th", "Th", "O", "O", "O", "O", "O", "O", "O", "O", "O", "O", "Th", "Th", "Th", "Th", "Th", "O", "O", "O", "O", "O", "O", "O", "O", "O", "O", "Th", "Th", "Th", "Th", "Th", "O", "O", "O", "O", "O", "O", "O", "O", "O", "O", "Th", "Th", "Th", "Th", "Th", "O", "O", "O", "O", "O", "Ga", "Ga", "Ga", "Ga", "Ga", "Ga", "Ga", "Ga", "Ga", "Ga", "Ga", "Ga", "Ga", "Ga", "Ga", "Ga", "Ga", "Ga", "Ga", "Ga", "Ga", "Ga", "Ga", "Ga", "Ga", "Ga", "Ga", "Ga", "Ga", "Ga", "Ga", "Ga", "Ga", "Ga", "Ga", "Ga", "Ga", "Ga", "Ga", "Ga", "Ga", "Ga", "Ga", "Ga", "Ga", "Ga", "Ga", "Ga", "Ga", "Ga", "Ga", "Ga", "Ga", "Ga", "Ga", "Ga", "Ga", "Ga", "Ga", "Ga", "Ga", "Ga", "Ga", "Ga", "Ga", "Ga", "Ga", "Ga", "Ga", "Ga", "Ga", "Ga"], "positions_angstrom": [[-5.926, -1.314, 5.5], [-9.876, -6.901, 5.5], [-1.975, -1.314, 5.5], [-5.926, -6.901, 5.5], [-9.876, -1.314, 5.5], [-7.9, -5.586, 5.588], [-7.9, 0.001, 5.588], [-3.95, -5.586, 5.588], [-3.95, 0.001, 5.588], [-11.851, -5.586, 5.588], [-5.926, -4.271, 5.5], [-5.926, 1.316, 5.5], [-1.975, -4.271, 5.5], [-1.975, 1.316, 5.5], [-9.876, -4.271, 5.5], [-7.901, -4.206, 7.403], [-7.901, 1.381, 7.403], [-3.95, -4.206, 7.403], [-3.95, 1.381, 7.403], [-3.95, -9.792, 7.403], [-5.925, -2.793, 7.338], [-5.925, 2.794, 7.338], [-1.975, -2.793, 7.338], [-5.925, -8.38, 7.338], [-9.876, -2.793, 7.338], [-7.901, -1.381, 7.403], [-7.901, 4.206, 7.403], [-3.95, -1.381, 7.403], [-7.901, -6.968, 7.403], [-3.95, -6.968, 7.403], [-5.926, -1.397, 9.384], [-5.926, 4.19, 9.384], [-1.975, -1.397, 9.384], [-5.926, -6.984, 9.384], [-9.876, -1.397, 9.384], [-7.901, -5.587, 9.384], [-7.901, -0.0, 9.384], [-3.95, -5.587, 9.384], [-3.95, -0.0, 9.384], [0.0, 0.0, 9.384], [-5.926, -4.19, 9.384], [-5.926, 1.397, 9.384], [-1.975, -4.19, 9.384], [-1.975, 1.397, 9.384], [-9.876, -4.19, 9.384], [-7.839, -4.212, 11.387], [-7.982, 1.382, 11.38], [-3.945, -4.223, 11.423], [-3.968, 1.387, 11.354], [-3.923, -9.777, 11.355], [-5.917, -2.806, 11.369], [-5.943, 2.792, 11.412], [-1.973, -2.785, 11.367], [-5.924, -8.378, 11.396], [-9.863, -2.797, 11.417], [-7.819, -1.382, 11.389], [-7.959, 4.214, 11.377], [-3.949, -1.374, 11.436], [-7.926, -6.977, 11.356], [-3.946, -6.99, 11.347], [-5.959, -1.441, 13.457], [-9.885, -6.909, 13.188], [-1.896, -1.43, 13.434], [-5.932, -6.847, 13.175], [-9.887, -1.228, 13.165], [-7.97, -5.646, 13.264], [-7.91, -0.004, 13.283], [-3.979, -5.683, 13.291], [-3.931, 0.092, 13.284], [-11.795, -5.535, 13.27], [-5.92, -4.174, 13.422], [-5.925, 1.217, 13.168], [-1.944, -4.146, 13.437], [-1.993, 1.252, 13.151], [-9.868, -4.255, 13.234], [-8.35, -0.381, 16.556], [-10.729, -6.049, 16.451], [-5.944, -2.827, 14.792], [-13.672, -8.371, 14.794], [-8.074, -9.72, 16.344], [-12.36, -2.182, 16.294], [-7.915, -3.07, 16.31], [-11.802, -8.852, 16.486], [-7.944, -6.998, 16.332], [-11.814, 0.37, 16.66], [-7.806, -13.8, 16.216], [-13.296, -4.972, 16.447], [-10.077, -10.613, 17.925], [-8.698, -4.865, 17.955], [-5.25, -3.501, 18.23], [-12.899, -7.068, 18.136], [-6.402, -8.645, 18.055], [-10.294, -1.417, 18.012], [-7.126, -1.76, 18.364], [-9.699, -8.009, 18.02], [-13.966, -0.42, 17.993], [-13.784, -9.719, 18.034], [-15.493, -6.306, 17.971], [-11.284, -3.934, 18.114], [-7.983, -2.443, 20.529], [-9.959, -8.03, 20.529], [-6.008, -6.167, 20.529], [-13.909, -9.892, 20.529], [-7.983, -11.754, 20.529], [-11.934, -4.305, 20.529], [-10.275, -1.195, 20.529], [-12.25, -6.782, 20.529], [-8.299, -4.92, 20.529], [-16.2, -8.644, 20.529], [-10.275, -10.506, 20.529], [-14.225, -3.057, 20.529], [-9.959, -12.685, 21.953], [-7.983, -7.098, 21.953], [-11.934, 0.351, 21.953], [-11.934, -8.961, 21.953], [-13.909, -5.236, 21.953], [-9.959, -3.374, 21.953], [-12.25, -11.438, 21.953], [-10.275, -5.851, 21.953], [-6.324, -3.988, 21.953], [-14.225, -7.713, 21.953], [-8.299, -9.575, 21.953], [-12.25, -2.126, 21.953], [-8.971, -0.58, 24.31], [-10.946, -6.167, 24.31], [-6.996, -4.305, 24.31], [-14.897, -8.03, 24.31], [-8.971, -9.892, 24.31], [-12.922, -2.443, 24.31], [-9.287, -3.057, 24.31], [-11.262, -8.644, 24.31], [-7.312, -6.782, 24.31], [-11.262, 0.667, 24.31], [-9.287, -12.369, 24.31], [-13.238, -4.92, 24.31], [-10.946, -10.823, 25.735], [-8.971, -5.236, 25.735], [-5.02, -3.374, 25.735], [-12.922, -7.099, 25.735], [-6.996, -8.961, 25.735], [-10.946, -1.512, 25.735], [-7.312, -2.126, 25.735], [-9.287, -7.713, 25.735], [-13.238, -0.264, 25.735], [-13.238, -9.575, 25.735], [-15.213, -5.851, 25.735], [-11.262, -3.988, 25.735]]}, "structure_relaxed_by_DFT": {"cell_angstrom": [[-7.901, 5.587, 0.0], [-3.951, -11.174, 0.0], [0.0, 0.0, 31.235]], "elements": ["O", "O", "O", "O", "O", "Th", "Th", "Th", "Th", "Th", "O", "O", "O", "O", "O", "O", "O", "O", "O", "O", "Th", "Th", "Th", "Th", "Th", "O", "O", "O", "O", "O", "O", "O", "O", "O", "O", "Th", "Th", "Th", "Th", "Th", "O", "O", "O", "O", "O", "O", "O", "O", "O", "O", "Th", "Th", "Th", "Th", "Th", "O", "O", "O", "O", "O", "O", "O", "O", "O", "O", "Th", "Th", "Th", "Th", "Th", "O", "O", "O", "O", "O", "Ga", "Ga", "Ga", "Ga", "Ga", "Ga", "Ga", "Ga", "Ga", "Ga", "Ga", "Ga", "Ga", "Ga", "Ga", "Ga", "Ga", "Ga", "Ga", "Ga", "Ga", "Ga", "Ga", "Ga", "Ga", "Ga", "Ga", "Ga", "Ga", "Ga", "Ga", "Ga", "Ga", "Ga", "Ga", "Ga", "Ga", "Ga", "Ga", "Ga", "Ga", "Ga", "Ga", "Ga", "Ga", "Ga", "Ga", "Ga", "Ga", "Ga", "Ga", "Ga", "Ga", "Ga", "Ga", "Ga", "Ga", "Ga", "Ga", "Ga", "Ga", "Ga", "Ga", "Ga", "Ga", "Ga", "Ga", "Ga", "Ga", "Ga", "Ga", "Ga"], "positions_angstrom": [[-5.926, -1.314, 5.5], [-9.876, -6.901, 5.5], [-1.975, -1.314, 5.5], [-5.926, -6.901, 5.5], [-9.876, -1.314, 5.5], [-7.9, -5.586, 5.588], [-7.9, 0.001, 5.588], [-3.95, -5.586, 5.588], [-3.95, 0.001, 5.588], [-11.851, -5.586, 5.588], [-5.926, -4.271, 5.5], [-5.926, 1.316, 5.5], [-1.975, -4.271, 5.5], [-1.975, 1.316, 5.5], [-9.876, -4.271, 5.5], [-7.901, -4.206, 7.403], [-7.901, 1.381, 7.403], [-3.95, -4.206, 7.403], [-3.95, 1.381, 7.403], [-3.95, -9.792, 7.403], [-5.925, -2.793, 7.338], [-5.925, 2.794, 7.338], [-1.975, -2.793, 7.338], [-5.925, -8.38, 7.338], [-9.876, -2.793, 7.338], [-7.901, -1.381, 7.403], [-7.901, 4.206, 7.403], [-3.95, -1.381, 7.403], [-7.901, -6.968, 7.403], [-3.95, -6.968, 7.403], [-5.926, -1.397, 9.384], [-5.926, 4.19, 9.384], [-1.975, -1.397, 9.384], [-5.926, -6.984, 9.384], [-9.876, -1.397, 9.384], [-7.901, -5.587, 9.384], [-7.901, 0.0, 9.384], [-3.95, -5.587, 9.384], [-3.95, 0.0, 9.384], [0.0, 0.0, 9.384], [-5.926, -4.19, 9.384], [-5.926, 1.397, 9.384], [-1.975, -4.19, 9.384], [-1.975, 1.397, 9.384], [-9.876, -4.19, 9.384], [-7.841, -4.203, 11.374], [-7.973, 1.387, 11.371], [-3.946, -4.211, 11.393], [-3.962, 1.393, 11.351], [-3.912, -9.768, 11.345], [-5.916, -2.804, 11.342], [-5.936, 2.791, 11.398], [-1.975, -2.783, 11.337], [-5.925, -8.378, 11.388], [-9.859, -2.791, 11.402], [-7.817, -1.385, 11.375], [-7.956, 4.207, 11.36], [-3.946, -1.372, 11.413], [-7.923, -6.982, 11.347], [-3.94, -6.984, 11.347], [-5.929, -1.443, 13.445], [-9.89, -6.902, 13.19], [-1.924, -1.426, 13.408], [-5.928, -6.829, 13.172], [-9.86, -1.217, 13.164], [-7.963, -5.635, 13.251], [-7.899, 0.003, 13.261], [-3.961, -5.668, 13.258], [-3.925, 0.083, 13.271], [-11.778, -5.537, 13.244], [-5.902, -4.17, 13.398], [-5.931, 1.214, 13.173], [-1.973, -4.143, 13.416], [-1.979, 1.242, 13.144], [-9.85, -4.253, 13.24], [-8.362, -0.284, 16.511], [-10.833, -6.056, 16.468], [-5.949, -2.835, 14.764], [-13.701, -8.361, 14.753], [-8.057, -9.699, 16.348], [-12.256, -2.254, 16.193], [-7.978, -3.029, 16.261], [-11.816, -8.771, 16.421], [-7.922, -7.017, 16.318], [-11.791, 0.297, 16.682], [-7.798, -13.889, 16.212], [-13.296, -4.978, 16.43], [-10.044, -10.612, 17.903], [-8.716, -4.903, 17.925], [-5.299, -3.458, 18.21], [-12.942, -7.048, 18.144], [-6.3, -8.618, 18.044], [-10.258, -1.447, 18.019], [-7.215, -1.705, 18.324], [-9.714, -7.995, 18.015], [-13.983, -0.4, 17.98], [-13.763, -9.652, 18.032], [-15.516, -6.355, 17.946], [-11.268, -3.915, 18.125], [-7.987, -2.438, 20.524], [-9.962, -8.025, 20.524], [-6.012, -6.163, 20.524], [-13.913, -9.887, 20.524], [-7.987, -11.75, 20.524], [-11.937, -4.3, 20.524], [-10.278, -1.19, 20.524], [-12.253, -6.777, 20.524], [-8.303, -4.915, 20.524], [-16.204, -8.64, 20.524], [-10.278, -10.502, 20.524], [-14.229, -3.053, 20.524], [-9.962, -12.681, 21.949], [-7.987, -7.094, 21.949], [-11.937, 0.355, 21.949], [-11.937, -8.956, 21.949], [-13.913, -5.232, 21.949], [-9.962, -3.369, 21.949], [-12.253, -11.433, 21.949], [-10.278, -5.846, 21.949], [-6.328, -3.984, 21.949], [-14.229, -7.708, 21.949], [-8.303, -9.571, 21.949], [-12.253, -2.122, 21.949], [-8.974, -0.576, 24.306], [-10.95, -6.163, 24.306], [-6.999, -4.3, 24.306], [-14.9, -8.025, 24.306], [-8.974, -9.887, 24.306], [-12.925, -2.438, 24.306], [-9.29, -3.053, 24.306], [-11.266, -8.64, 24.306], [-7.315, -6.777, 24.306], [-11.266, 0.672, 24.306], [-9.29, -12.364, 24.306], [-13.241, -4.915, 24.306], [-10.95, -10.819, 25.731], [-8.974, -5.232, 25.731], [-5.024, -3.369, 25.731], [-12.925, -7.094, 25.731], [-6.999, -8.956, 25.731], [-10.95, -1.507, 25.731], [-7.315, -2.122, 25.731], [-9.29, -7.708, 25.731], [-13.241, -0.259, 25.731], [-13.241, -9.571, 25.731], [-15.216, -5.846, 25.731], [-11.266, -3.984, 25.731]]}, "notes_on_the_results": {"known_limit": "The work to part is the strained film's, while the metal's surface energy is the unstrained one. The contact angle, the cap on the work of adhesion and any interface energy therefore mix the two, and may be biased where the strain changes the film's area by over 5%, as it does in this cell. The size of that bias wasn't calculated. Some atoms of the film's first layer have been pulled away from its other layers, to over 1.3 times their distance as laid. Parting the film just behind that layer wasn't calculated.", "warnings": ["The first layer's atoms have moved sideways against one another by 1.0 Å in rms, so that layer has turned or rearranged under the rest of the film, and the results are for that structure. In PET-MAD this placing takes 0.83 J/m² to part, against a median of 0.82 for all 16.", "In every placing that PET-MAD tried, some atom left its layer, so this interface is not abrupt.", "Ga(010) is a costly face of α-Ga (1.32 J/m², against 0.75 for (100) by the same method), so it overstates how strongly gallium can hold."]}, "run_times": ["search of a film's placings with PET-MAD (147 atoms): 391 s on 16 vCPUs (AMD EPYC).", "r²SCAN+rVV10 relaxation of a slab, 6 runs (72 to 147 atoms): 30 to 1,757 s each on 16 vCPUs (AMD EPYC, Intel Xeon).", "r²SCAN+rVV10 levels of a slab (147 atoms): 99 s on 16 vCPUs (AMD EPYC)."]}